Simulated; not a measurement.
{"formula": "Ag5Zn4", "space_group": "I4/mmm", "property": "optical response and colour of a metal", "method": {"name": "r²SCAN", "program": "dft", "known_error": "In our tests on 21 metals, its reflectance near 633 nm missed the measured one by 4 percentage points in the median, but by 19 to 28 in copper, TiN and AuAl₂, and in an earlier test by 38 in VN."}, "notes": ["The spectrum is that of independent particles, without local fields or spin–orbit coupling. The free electrons' damping isn't calculated, but taken as 0.1 eV. The transitions between bands are smeared by 0.1 eV, and their lifetimes, which would smooth peaks and dips, are left out.", "A reflectance is a flat surface's at normal incidence, and the colour is that of its mirror reflection in daylight. They and ε are means over polarisations. The film is free-standing and has that mean ε, and the sunlight is AM1.5G. The sphere is far smaller than the wavelength, and a value for a range is a mean over photon energy.", "r²SCAN puts the filled d bands of Ag too high, so any transitions from them begin too low, in a true metal by some tenths of an eV.", "The lowest plasmon is taken as the first energy at which ε₁ rises through zero with an ε₂ under 2, or under 5 if that zero is sharp."], "values": {"unscreened_plasma_energy_of_free_electrons_eV": 8.37, "least_unscreened_plasma_energy_over_polarisations_eV": 8.08, "polarisation_of_plasmon_and_onset": "none, as they are those of the mean ε", "lowest_plasmon_eV": null, "interband_onset_eV": null, "reflectance_percent": {"450 nm": 64, "550 nm": 75, "633 nm": 82, "650 nm": 84}, "permittivity_at_633_nm": {"ε1": -16, "ε2": 7.5}, "interband_ε2": {"0.5 eV": 55, "0.75 eV": 49, "1 eV": 27, "1.25 eV": 9.8, "1.5 eV": 5.9, "2 eV": 6.9, "3 eV": 7.0, "5 eV": 3.4}, "plasmonic_quality_−ε1/ε2_at_633_nm": 2.1, "colour_CIELAB": {"L*": 89, "a*": 2, "b*": 9, "C*": 9}, "sunlight_absorbed_by_an_opaque_piece_percent": 16, "daylight_through_a_10_nm_film_percent": 37, "width_of_hyperbolic_range_eV": 0.0, "absorption_of_a_small_sphere_in_water_um2_per_um3": {"400 to 700 nm": 21, "700 to 1350 nm": 1.0}, "mean_interband_ε2_from_800_to_2500_nm": 29}, "structure": {"cell": {"a": 9.075, "c": 3.45}, "sites": [["Ag", "2a", 0, 0, 0], ["Ag", "8i", 0.3228, 0, 0], ["Zn", "8h", 0.3298, 0.3298, 0]], "relaxed_in": "r²SCAN", "starting_structure": "a calculated one from the Alexandria database"}, "ground_state": {"method": "r²SCAN", "program": "dft", "energy_above_hull_meV_per_atom": 26, "magnetic_order": "none"}, "notes_on_the_results": {"notes": ["The free electrons' plasma energy is 8.37 eV (8.1 across c and 8.9 along c). The mean ε₁ first rises through zero at 7.36 eV, but with an ε₂ of 2.2 that is too damped to count as a plasmon. With such a loss a zero counts only if its width is under a fifth of its energy, and this one's width is 4.00 eV. The mean ε has no plasmon up to 22 eV.", "Up to 8 eV, the mean ε₂ of the transitions between bands has a local peak of 7.9 at 2.7 eV. It is already over 1 at 0.3 eV, the lowest energy that is looked at, so no onset is given.", "At 633 nm, depending on the polarisation, it reflects 83% across c and 80% along c, a contrast of 3 points.", "The absorption of a small sphere of it in water has no strong, clear peak between 0.5 and 5 eV, but rises to 140 μm² per μm³ by 5 eV. The sphere's plasmon needs ε₁ near −3.5 and a small ε₂.", "From 7.33 eV to 7.48 eV, ε₁ is negative for one polarisation and positive for another, and that is the widest of several such stretches. But to count as hyperbolic it has to be larger in size than ε₂ in both, and no such range is 0.05 eV wide. Within that stretch it comes nearest at 7.39 eV, where ε is 0.08 + 2.3i across c and −0.07 + 2.1i along c.", "The remaining notes are on the crystal's structure and ground state.", "The crystal's relaxation began in space group Immm with 9 atoms in the primitive cell, and ended within 0.03 Å of the higher symmetry of space group I4/mmm."]}, "run_times": {"this_property": ["r²SCAN single point with independent-particle optics (9 atoms, 640 k-points, 160-point k-mesh for the optics, 118 bands, k·p interpolation between the k-points): 1.7 min on 4 vCPUs (AMD EPYC)."]}}